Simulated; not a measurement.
{"series": "Guests making the same hops into vacancies of amorphous Ti₄₂Si₈N₅₀, in which only the guest changes", "guest": "Nb", "host": "amorphous Ti₄₂Si₈N₅₀", "what": "One Nb atom on a site of Ti, hopping into a vacancy of that site's element beside it. A real glass needn't diffuse by vacancies, which can close up, above all when it's warm.", "method": "Plane-wave PAW DFT in our DFT code, in neutral cells at the host's own lattice, with a Gaussian smearing of 0.1 eV and no vibrational terms. r²SCAN relaxed the atoms to about 0.025 eV/Å, and ran climbing-image elastic bands to 0.06, at the one k-point (¼, ¼, ¼) and without the program's default test that a top has only one unstable direction. Its energies are single points with a search for lower electronic states, on a shifted 2×2×2 mesh, with a smooth cutoff centred on 510 eV, and are extrapolated to no smearing. PBEsol and RPBE have the same structures, scaled to the host's volume in that functional, with no relaxation or search of their own, so a very low barrier can come out negative. They start from r²SCAN's state, or for a foreign guest from V to Ni afresh, with a moment on it.", "search": "The learned potential PET-MAD-S 1.6 tried 24 random vacancies, each with up to three of its nearest like atoms. 20 stayed open at both ends of a hop with a barrier, and each took its easiest such hop. r²SCAN ran 12 of them for the host's own atom, and these are among those that it confirmed. So they aren't a fair sample of all its sites, and probably favour that atom over a guest. A guest starts from that atom's band. The potential also relaxed three bowed paths for it, and r²SCAN ran the lowest that went another way, if that was about as low. Other neighbours' hops, and the vacancy's way back round the guest, weren't tried.", "definitions": "The substitution energy is that of exchanging a host atom for the guest, with both elements as reservoirs. It and the binding count from any lower state to which the host relaxed once its atom was put back (host_settled_by_eV). A vacancy's formation energy is against its own element too. The binding is positive where the guest makes the vacancy cheaper to form. The barrier is the path's top over its start. The activation over the host's own atom is the guest's barrier, less that atom's on the same hop and less the binding. An element's reference is its crystal, relaxed in each functional: body-centred cubic Nb; hexagonal close-packed Ti. A rate is (kT/h) exp(−barrier/kT), with that prefactor assumed, for a guest that is already at the start. It ignores the hop back, and so is no rate of diffusion. Neighbours lie within 0.45 Å of the sum of the two covalent radii. Charges and volumes are Bader's, and are null where the program warned of unstable basins at or beside the guest, and for Be, whose charges proved erratic. Moments are Hirshfeld's, and in a host that is otherwise no magnet a small one on the cell alone may be an artefact. atoms_near lists those within 3.6 Å of the guest, by their x, y and z from it in Å. band is at the one k-point, and gives each image's distance of the guest from its start in Å, and its energy in eV. Of the other bands, an unfinished one was usually stopped as too high, so its top is no saddle, and one to no well ends under 0.05 eV below its top. band's_warnings are the program's own codes. estimated_change_at_a_relaxed_volume_eV comes from the pressures and the bulk modulus, and isn't included in any value.", "lab_check": "This sort of host hasn't been checked. In metallic glasses, changes between guests in the main method's mean activation over the host's own atom missed those in measured activation energies of diffusion by 105% of their size.", "known_errors": "Sites differ, and one guest's barriers in one host scatter by a median 60% of their mean. A missed path leaves a barrier too high. Twice as many bowed paths from another seed moved 48 barriers by a mean of 0.000 eV (0.0% of their mean size). Going from the one k-point to the mesh moved 1309 barriers of voids and vacancies by a mean of 0.05 eV (5% of their mean size), and a 3×3×3 mesh then moved 16 voids' barriers by a mean of 0.02 eV (1% of their mean size). VASP's r²SCAN, on the same structures, differed from 23 barriers by a mean of 0.005 eV (0.5% of their mean size). The test of a top's order left 13 voids' barriers unchanged, 12 of them in metallic glasses. Three more, in trial cells of nitrides, gave no comparison, as the repeat found a lower start. No larger cell was tried.", "the_host": {"cells": "3 periodic cells with no surface, chosen from four or five for a low energy and no strong Bragg peak, though so small a cell can be partly ordered or demixed. Learned potentials quenched them from the melt (NEP89, under 1 GPa, at about 100 and 400 K/ps; PET-MAD-S 1.6 at about 200 K/ps), with springs to keep hot anions from pairing. The learned PET-MAD-S 1.6 annealed each briefly and kept whichever of 560 or more local disturbances, swaps of unlike atoms among them, lowered it, and r²SCAN relaxed it to about zero stress. Such a glass can still settle further, and a deposited film can be more porous, less pure or crystalline.", "atoms_in_a_cell": {"N": 60, "Si": 10, "Ti": 50}, "in_r²SCAN_without_spin": {"density_g_cm3": 4.37, "one_cell's_rough_bulk_modulus_GPa": 180, "states_at_the_Fermi_level_per_eV_and_atom": 0.34, "mean_Bader_charges_e": {"N": -1.82, "Si": 1.97, "Ti": 1.79}}}, "over_the_hops": {"on_Ti_sites": {"substitution_energy_eV": {"count": 4, "mean": {"r²SCAN": 1.19, "PBEsol": 1.09, "RPBE": 1.12}, "r²SCAN's_range": [0.48, 1.57], "r²SCAN's_standard_error": 0.24, "methods'_agreement_beyond_0.05_eV": {"on_each_member's_sign": {"agree": 4, "disagree": 0}, "on_each_pair's_order": {"agree": 5, "disagree": 0, "too_close_to_tell": 1}}}, "binding_to_the_vacancy_eV": {"count": 4, "mean": {"r²SCAN": -0.03, "PBEsol": 0.03, "RPBE": 0.04}, "r²SCAN's_range": [0.16], "r²SCAN's_standard_error": 0.06, "methods'_agreement_beyond_0.05_eV": {"on_each_member's_sign": {"agree": 2, "disagree": 1, "too_close_to_tell": 1}, "on_each_pair's_order": {"agree": 1, "disagree": 0, "too_close_to_tell": 5}}}, "barrier_eV": {"count": 4, "mean": {"r²SCAN": 1.28, "PBEsol": 1.36, "RPBE": 1.2}, "r²SCAN's_range": [0.95, 1.59], "r²SCAN's_standard_error": 0.17, "methods'_agreement_beyond_0.05_eV": {"on_each_member's_sign": {"agree": 4, "disagree": 0}, "on_each_pair's_order": {"agree": 5, "disagree": 0, "too_close_to_tell": 1}}}, "activation_over_the_host's_own_atom_eV": {"count": 4, "mean": {"r²SCAN": 0.27, "PBEsol": 0.28, "RPBE": 0.22}, "r²SCAN's_range": [-0.07, 0.92], "r²SCAN's_standard_error": 0.23, "methods'_agreement_beyond_0.05_eV": {"on_each_member's_sign": {"agree": 2, "disagree": 0, "too_close_to_tell": 2}, "on_each_pair's_order": {"agree": 5, "disagree": 1}}}}}, "hops": [{"hop": 1, "cell": 1, "between_sites_of": "Ti", "barrier_eV": {"r²SCAN": 1.59, "PBEsol": 1.74, "RPBE": 1.47}, "end_over_start_eV": {"r²SCAN": -1.76, "PBEsol": -1.53, "RPBE": -1.69}, "substitution_energy_eV": {"r²SCAN": 1.37, "PBEsol": 1.3, "RPBE": 1.27}, "binding_to_the_vacancy_eV": {"r²SCAN": -0.05, "PBEsol": 0.08, "RPBE": -0.02}, "activation_over_the_host's_own_atom_eV": {"r²SCAN": 0.24, "PBEsol": 0.25, "RPBE": 0.23}, "barrier_of_the_host's_own_atom_eV": {"r²SCAN": 1.4, "PBEsol": 1.41, "RPBE": 1.25}, "vacancy's_formation_energy_with_no_guest_eV": {"r²SCAN": 3.11, "PBEsol": 3.57, "RPBE": 2.77}, "log10_of_the_hop's_rate_per_s": {"100 °C": {"r²SCAN": -8.6, "PBEsol": -10.6, "RPBE": -6.9, "spread": 3.7}, "400 °C": {"r²SCAN": 1.2, "PBEsol": 0.1, "RPBE": 2.2, "spread": 2.1}}, "in_r²SCAN": {"with_no_vacancy": {"distance_from_the_site_Å": 0.1, "neighbours": {"N": {"count": 5, "shortest_Å": 1.99, "mean_Å": 2.18}, "Si": {"count": 2, "shortest_Å": 2.84, "mean_Å": 2.94}, "Ti": {"count": 9, "shortest_Å": 2.7, "mean_Å": 3.14}}, "charge_e": 1.68, "volume_Å³": 12.3, "moment_μB": 0.0}, "at_the_start": {"neighbours": {"N": {"count": 5, "shortest_Å": 1.98, "mean_Å": 2.16}, "Si": {"count": 1, "shortest_Å": 2.88, "mean_Å": 2.88}, "Ti": {"count": 8, "shortest_Å": 2.75, "mean_Å": 3.09}}, "charge_e": 1.8, "volume_Å³": 12.4, "moment_μB": 0.0, "cell's_moment_μB": 0.6, "atoms_near": "N -1.29 0.10 -1.49; N 1.72 -1.14 0.16; N -1.32 -1.32 1.04; N 0.20 1.58 1.49; N 1.38 1.75 -1.01; Ti 2.39 0.07 -1.36; Ti -0.21 1.75 -2.23; Si 1.38 2.47 0.56; Ti -2.98 -0.76 0.09; Ti -1.23 -0.05 2.85; Ti -0.40 -1.13 -2.88; Ti 1.29 -2.68 -0.98; N -1.60 2.74 -0.13; Si -1.32 2.49 1.53; Ti -1.25 -3.02 -0.09; N 1.55 -1.36 -2.55; Ti 3.13 -0.44 1.29; N -2.59 1.32 1.81"}, "at_the_top": {"neighbours": {"N": {"count": 3, "shortest_Å": 1.96, "mean_Å": 2.02}, "Si": {"count": 1, "shortest_Å": 3.2, "mean_Å": 3.2}, "Ti": {"count": 7, "shortest_Å": 2.75, "mean_Å": 3.07}}, "charge_e": 1.62, "volume_Å³": 14.6, "moment_μB": 0.0, "cell's_moment_μB": 0.7}, "moving_most_across_the_top": "the guest", "at_the_end": {"neighbours": {"N": {"count": 4, "shortest_Å": 2.05, "mean_Å": 2.1}, "Si": {"count": 1, "shortest_Å": 2.56, "mean_Å": 2.56}, "Ti": {"count": 9, "shortest_Å": 2.83, "mean_Å": 3.06}}, "charge_e": 1.5, "volume_Å³": 13.0, "moment_μB": 0.0}, "jump_Å": 2.49, "neighbours_left_behind": 8, "other_atoms_that_moved_over_1_Å": [], "band": [[0.0, 0.0], [0.4, 0.62], [1.1, 1.62], [1.7, 0.41], [2.2, -0.85], [2.5, -1.51], [2.5, -1.65]], "moved_with_spin": false, "rise_in_the_cell's_pressure_from_start_to_top_GPa": 0.76, "estimated_change_at_a_relaxed_volume_eV": {"barrier": -0.01}}}, {"hop": 2, "cell": 1, "between_sites_of": "Ti", "barrier_eV": {"r²SCAN": 1.05, "PBEsol": 1.17, "RPBE": 1.06}, "end_over_start_eV": {"PBEsol": -2.12, "RPBE": -1.9}, "substitution_energy_eV": {"r²SCAN": 1.57, "PBEsol": 1.49, "RPBE": 1.45}, "binding_to_the_vacancy_eV": {"PBEsol": 0.08, "RPBE": 0.03}, "activation_over_the_host's_own_atom_eV": {"r²SCAN": -0.01, "PBEsol": -0.06, "RPBE": 0.01}, "barrier_of_the_host's_own_atom_eV": {"r²SCAN": 1.17, "PBEsol": 1.16, "RPBE": 1.02}, "log10_of_the_hop's_rate_per_s": {"100 °C": {"r²SCAN": -1.2, "PBEsol": -2.9, "RPBE": -1.4, "spread": 1.7}, "400 °C": {"r²SCAN": 5.3, "PBEsol": 4.4, "RPBE": 5.2, "spread": 0.9}}, "in_r²SCAN": {"with_no_vacancy": {"distance_from_the_site_Å": 0.4, "neighbours": {"N": {"count": 6, "shortest_Å": 2.05, "mean_Å": 2.26}, "Si": {"count": 1, "shortest_Å": 2.69, "mean_Å": 2.69}, "Ti": {"count": 7, "shortest_Å": 2.54, "mean_Å": 2.92}}, "charge_e": 1.73, "volume_Å³": 11.8, "moment_μB": 0.0}, "at_the_start": {"neighbours": {"N": {"count": 5, "shortest_Å": 1.94, "mean_Å": 2.13}, "Si": {"count": 1, "shortest_Å": 2.79, "mean_Å": 2.79}, "Ti": {"count": 8, "shortest_Å": 2.58, "mean_Å": 3.13}}, "charge_e": 1.95, "volume_Å³": 11.8, "moment_μB": 0.0}, "at_the_top": {"neighbours": {"N": {"count": 5, "shortest_Å": 1.99, "mean_Å": 2.28}, "Si": {"count": 1, "shortest_Å": 2.52, "mean_Å": 2.52}, "Ti": {"count": 8, "shortest_Å": 2.74, "mean_Å": 3.2}}, "charge_e": 1.72, "volume_Å³": 13.2, "moment_μB": 0.0}, "moving_most_across_the_top": "the guest", "at_the_end": {"neighbours": {"N": {"count": 5, "shortest_Å": 2.12, "mean_Å": 2.19}, "Si": {"count": 1, "shortest_Å": 2.59, "mean_Å": 2.59}, "Ti": {"count": 10, "shortest_Å": 2.79, "mean_Å": 3.0}}, "charge_e": 1.45, "volume_Å³": 12.6, "moment_μB": 0.0, "cell's_moment_μB": 0.4}, "jump_Å": 2.3, "neighbours_left_behind": 8, "other_atoms_that_moved_over_1_Å": [], "band": [[0.0, 0.0], [0.2, 0.18], [0.6, 0.81], [1.2, 1.01], [2.0, -0.39], [2.3, -1.37], [2.4, -1.77], [2.4, -1.94], [2.4, -2.0], [2.3, -2.08]], "moved_with_spin": false, "rise_in_the_cell's_pressure_from_start_to_top_GPa": -0.01, "estimated_change_at_a_relaxed_volume_eV": {"barrier": 0.0}}}, {"hop": 3, "cell": 2, "between_sites_of": "Ti", "barrier_eV": {"r²SCAN": 0.95, "PBEsol": 0.97, "RPBE": 0.98}, "end_over_start_eV": {"r²SCAN": -0.74, "PBEsol": -0.7, "RPBE": -0.69}, "substitution_energy_eV": {"r²SCAN": 1.34, "PBEsol": 1.1, "RPBE": 1.22}, "binding_to_the_vacancy_eV": {"r²SCAN": 0.16, "PBEsol": 0.07, "RPBE": 0.19}, "activation_over_the_host's_own_atom_eV": {"r²SCAN": -0.07, "PBEsol": 0.01, "RPBE": -0.03}, "barrier_of_the_host's_own_atom_eV": {"r²SCAN": 0.87, "PBEsol": 0.89, "RPBE": 0.82}, "vacancy's_formation_energy_with_no_guest_eV": {"r²SCAN": 3.94, "PBEsol": 4.28, "RPBE": 3.41}, "log10_of_the_hop's_rate_per_s": {"100 °C": {"r²SCAN": 0.0, "PBEsol": -0.3, "RPBE": -0.3, "spread": 0.3}, "400 °C": {"r²SCAN": 6.0, "PBEsol": 5.9, "RPBE": 5.8, "spread": 0.2}}, "in_r²SCAN": {"with_no_vacancy": {"distance_from_the_site_Å": 0.2, "neighbours": {"N": {"count": 6, "shortest_Å": 2.02, "mean_Å": 2.16}, "Ti": {"count": 11, "shortest_Å": 2.7, "mean_Å": 3.22}}, "charge_e": 2.15, "volume_Å³": 10.8, "moment_μB": 0.0}, "at_the_start": {"neighbours": {"N": {"count": 5, "shortest_Å": 1.85, "mean_Å": 2.08}, "Ti": {"count": 8, "shortest_Å": 2.75, "mean_Å": 3.12}}, "charge_e": 2.19, "volume_Å³": 11.1, "moment_μB": 0.0, "cell's_moment_μB": 0.5, "atoms_near": "N 0.62 -0.84 1.53; N 0.80 -0.81 -1.77; N -1.87 -0.72 -0.68; N -0.94 1.34 1.38; N 1.71 1.34 0.19; Ti 0.25 2.69 0.49; N -0.12 2.46 -1.41; Ti 2.47 -0.05 1.46; Ti 2.50 0.45 -1.42; Ti -0.74 0.06 2.94; Ti -0.87 -1.20 -2.67; Ti -2.89 0.93 1.20; N 3.15 -0.98 -0.18; Ti -2.32 -2.58 -0.51"}, "at_the_top": {"neighbours": {"N": {"count": 6, "shortest_Å": 1.9, "mean_Å": 2.21}, "Ti": {"count": 8, "shortest_Å": 2.97, "mean_Å": 3.16}}, "charge_e": 2.22, "volume_Å³": 11.6, "moment_μB": 0.0, "cell's_moment_μB": 0.5, "atoms_near": "N 0.83 -0.13 1.70; N 0.80 -0.50 -1.80; N -1.89 0.00 -0.80; N -0.59 -2.23 0.28; N -0.83 1.87 1.22; N 1.76 1.91 0.05; Ti 2.55 0.62 1.39; Ti -0.89 -0.52 -2.82; Ti -0.66 0.71 2.88; Ti -2.39 -1.85 -0.60; Ti 2.58 1.06 -1.49; Ti 0.31 3.21 0.29; N 3.21 -0.35 -0.27; Ti -2.77 1.56 1.03; Ti 0.13 -3.08 -1.47; N -0.03 3.20 -1.60"}, "moving_most_across_the_top": "the guest", "at_the_end": {"neighbours": {"N": {"count": 6, "shortest_Å": 1.9, "mean_Å": 2.17}, "Ti": {"count": 7, "shortest_Å": 2.91, "mean_Å": 3.21}}, "charge_e": 2.3, "volume_Å³": 10.8, "moment_μB": 0.0, "cell's_moment_μB": 0.6}, "jump_Å": 2.53, "neighbours_left_behind": 8, "other_atoms_that_moved_over_1_Å": [], "band": [[0.0, 0.0], [0.2, 0.23], [0.7, 1.0], [1.2, 0.69], [1.5, 0.53], [1.6, 0.56], [1.9, 0.72], [2.4, -0.52], [2.5, -0.66]], "moved_with_spin": false, "rise_in_the_cell's_pressure_from_start_to_top_GPa": -0.32, "estimated_change_at_a_relaxed_volume_eV": {"barrier": 0.0}}}, {"hop": 4, "cell": 3, "between_sites_of": "Ti", "doubts": ["Some of these results are doubtful; see the notes after them."], "barrier_eV": {"r²SCAN": 1.54, "PBEsol": 1.53, "RPBE": 1.28}, "end_over_start_eV": {"r²SCAN": -0.56, "PBEsol": -0.66, "RPBE": -0.73}, "substitution_energy_eV": {"r²SCAN": 0.48, "PBEsol": 0.47, "RPBE": 0.54}, "binding_to_the_vacancy_eV": {"r²SCAN": -0.11, "PBEsol": -0.1, "RPBE": -0.06}, "activation_over_the_host's_own_atom_eV": {"r²SCAN": 0.92, "PBEsol": 0.94, "RPBE": 0.67}, "barrier_of_the_host's_own_atom_eV": {"r²SCAN": 0.74, "PBEsol": 0.69, "RPBE": 0.67}, "vacancy's_formation_energy_with_no_guest_eV": {"r²SCAN": 3.92, "PBEsol": 4.15, "RPBE": 3.42}, "log10_of_the_hop's_rate_per_s": {"100 °C": {"r²SCAN": -8.0, "PBEsol": -7.8, "RPBE": -4.4, "spread": 3.6}, "400 °C": {"r²SCAN": 1.6, "PBEsol": 1.7, "RPBE": 3.5, "spread": 1.9}}, "in_r²SCAN": {"with_no_vacancy": {"distance_from_the_site_Å": 0.2, "neighbours": {"N": {"count": 4, "shortest_Å": 2.2, "mean_Å": 2.33}, "Si": {"count": 3, "shortest_Å": 2.6, "mean_Å": 2.81}, "Ti": {"count": 8, "shortest_Å": 2.88, "mean_Å": 3.19}}, "charge_e": 1.23, "volume_Å³": 15.4, "moment_μB": 0.0}, "at_the_start": {"neighbours": {"N": {"count": 4, "shortest_Å": 2.01, "mean_Å": 2.25}, "Si": {"count": 2, "shortest_Å": 2.66, "mean_Å": 2.74}, "Ti": {"count": 7, "shortest_Å": 2.99, "mean_Å": 3.16}}, "charge_e": 1.58, "volume_Å³": 14.6, "moment_μB": 0.0}, "at_the_top": {"neighbours": {"N": {"count": 4, "shortest_Å": 1.92, "mean_Å": 2.09}, "Si": {"count": 1, "shortest_Å": 2.68, "mean_Å": 2.68}, "Ti": {"count": 4, "shortest_Å": 2.83, "mean_Å": 3.21}}, "charge_e": 2.04, "volume_Å³": 15.1, "moment_μB": 0.0, "atoms_near": "N 0.15 1.26 1.44; N 1.20 -1.20 -0.91; N -1.92 -0.32 0.47; N -1.28 0.00 -2.19; Si -2.26 -0.88 -1.13; Ti -1.94 1.48 1.44; N -0.28 -1.50 2.56; Ti 0.08 3.00 0.33; N 1.95 2.35 -0.33; Si 1.00 -2.63 -1.85; Ti -2.12 -1.87 1.92; N -2.10 -2.61 -1.08; Ti 3.22 -1.30 -0.76; N -2.05 2.95 0.05"}, "moving_most_across_the_top": "the guest", "at_the_end": {"neighbours": {"N": {"count": 4, "shortest_Å": 1.94, "mean_Å": 1.96}, "Si": {"count": 1, "shortest_Å": 3.12, "mean_Å": 3.12}, "Ti": {"count": 6, "shortest_Å": 2.95, "mean_Å": 3.3}}, "charge_e": 2.25, "volume_Å³": 13.0, "moment_μB": 0.0}, "jump_Å": 3.15, "neighbours_left_behind": 10, "other_atoms_that_moved_over_1_Å": [], "band": [[0.0, 0.0], [0.7, 0.41], [1.2, 0.42], [1.6, 0.61], [1.5, 0.67], [1.5, 0.95], [1.6, 1.07], [2.3, 1.52], [2.8, 0.24], [3.1, -0.57], [3.1, -0.64]], "moved_with_spin": false, "rise_in_the_cell's_pressure_from_start_to_top_GPa": 1.63, "estimated_change_at_a_relaxed_volume_eV": {"barrier": -0.06}}, "notes_on_the_results": {"doubts": ["For the host's own atom: The motion across the top is chiefly that of other atoms, so the barrier of the hopping atom's own step may differ."]}}], "run_times": ["r²SCAN relaxations and elastic bands in our DFT code, for a hop into a vacancy, 4 runs (119 atoms): 31 to 42 s each on one H200.", "searches for lower electronic states, and single points in r²SCAN, PBEsol and RPBE, in our DFT code, 6 runs (119 to 120 atoms): 40 to 140 s each on one H200.", "a search for paths on the learned potential PET-MAD-S 1.6, 4 runs (119 atoms): 652 to 722 s each on 4 vCPUs (AMD EPYC).", "r²SCAN relaxations and elastic bands in our DFT code, for a hop into a vacancy, 4 runs (119 atoms): 26 to 35 s each on one H100.", "searches for lower electronic states, and single points in r²SCAN, PBEsol and RPBE, in our DFT code, 9 runs (119 to 120 atoms): 35 to 136 s each on one H100.", "r²SCAN relaxations in our DFT code, of a guest on the host's site, 4 runs (120 atoms): 102 to 309 s each on 8 vCPUs (AMD EPYC, AMD EPYC 9755, Intel Xeon).", "r²SCAN relaxation of an element's crystal in our DFT code, 2 runs (1 to 2 atoms): 9 to 12 s each on 8 vCPUs (AMD EPYC).", "PBEsol relaxation of an element's crystal in our DFT code, 2 runs (1 to 2 atoms): 7 to 8 s each on 8 vCPUs (AMD EPYC).", "RPBE relaxation of an element's crystal in our DFT code, 2 runs (1 to 2 atoms): 6 to 8 s each on 8 vCPUs (AMD EPYC)."]}